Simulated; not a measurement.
{"formula": "ZnFe2F6", "space_group": "P4_2/mnm", "property": "dielectric response", "method": {"name": "r²SCAN+U (U = 2.5 eV on Fe) finite displacements for the vibrations and the Born charges, by forces and Berry phases, and HSE06 perturbation theory for the electronic permittivity, at 0 K, in its magnetic order", "program": "dft", "known_error": "In our tests of this method on magnetic insulators in which HSE06 gave a value, most of them with a U, the electronic permittivity was typically 5% from the measured one (12 crystals, whose mean errors reached 10%), and the static one typically 7% (15, many measured at room temperature, whose mean errors reached 21%)."}, "notes": ["Perturbation theory here doesn't take r²SCAN with spin, so the electronic permittivity is HSE06's, on the same structure.", "The indices and the reflectance, at normal incidence, hold well below the gap and above the vibrations, and the polarisability is by Clausius and Mossotti's relation. A single permittivity is a mean over directions, and the single index and the reflectance follow from the mean electronic permittivity. The principal indices are listed lowest first, and the birefringence is their spread.", "Tensors have x along a and y in the plane of a and b, and a Born tensor is that of the atom at its site's listed position, with a row for each direction of the field. An element's sites are numbered in the structure's order.", "The listed frequencies are harmonic, at Γ and transverse, with each degenerate set given once. Stability away from Γ wasn't calculated.", "The remaining notes are on the crystal's structure and ground state.", "In our tests on five chlorides and bromides, the gap in r²SCAN with a U was up to 1.5 eV too narrow. We have tested no fluoride, whose gap may be several eV too narrow.", "r²SCAN+U can choose the wrong magnetic order, or give one to a crystal that really has none."], "structure": {"cell": {"a": 4.701, "c": 9.768}, "sites": [["Zn", "2a", 0, 0, 0], ["Fe", "4e", 0, 0, 0.3336], ["F", "4f", 0.2987, 0.2987, 0], ["F", "8j", 0.3022, 0.3022, 0.3373]], "relaxed_in": "r²SCAN+U (U = 2.5 eV on Fe)", "starting_structure": "a calculated one from the Alexandria database"}, "values": {"static_permittivity": 7.0, "electronic_permittivity": 2.36, "ionic_permittivity": 4.64, "refractive_index": 1.54, "principal_refractive_indices": [1.53, 1.53, 1.547], "birefringence": 0.017, "reflectance_below_the_gap": 0.045, "electronic_polarisability_Å3_per_formula_unit": 8.03, "static_permittivity_tensor": [[7.47, 0, 0], [0, 7.47, 0], [0, 0, 6.06]], "electronic_permittivity_tensor": [[2.34, 0, 0], [0, 2.34, 0], [0, 0, 2.39]], "born_charges_e": [{"site": "Zn", "mean": 2.31, "tensor": [[2.26, 0.15, 0], [0.15, 2.26, 0], [0, 0, 2.41]]}, {"site": "Fe", "mean": 2.28, "tensor": [[2.25, 0.32, 0], [0.32, 2.25, 0], [0, 0, 2.34]]}, {"site": "F1", "mean": -1.12, "tensor": [[-1.1, -0.38, 0], [-0.38, -1.1, 0], [0, 0, -1.18]]}, {"site": "F2", "mean": -1.16, "tensor": [[-1.14, -0.44, 0.01], [-0.44, -1.14, 0.01], [0, 0, -1.18]]}], "infrared_active_frequencies_cm-1": [89, 150, 170, 204, 228, 261, 297, 303, 355, 396, 410, 478], "permittivity_that_each_adds": [0.14, 0.32, 2.03, 0.0, 0.08, 0.01, 0.0, 1.09, 0.05, 0.17, 0.75, 0.0], "other_optical_frequencies_cm-1": [62, 103, 118, 130, 132, 159, 189, 194, 208, 209, 210, 229, 247, 253, 309, 332, 349, 351, 352, 386, 393, 452, 452, 486, 510], "highest_polar_longitudinal_frequency_cm-1": 533}, "ground_state": {"method": "r²SCAN+U", "program": "dft", "energy_above_hull_meV_per_atom": 4, "magnetic_order": "antiferromagnetic"}, "notes_on_the_results": {"notes": ["Of the 4.64 that the ions add to the mean permittivity, 2.03 comes from the vibration at 170 cm⁻¹ (kinetic energy 74% F and 22% Fe), 1.09 from that at 303 cm⁻¹ (62% F and 33% Fe) and 0.75 from that at 410 cm⁻¹ (84% F). The lowest vibration that adds 0.1 or more is at 89 cm⁻¹ (56% Zn, 23% F and 21% Fe), and adds 0.14. The polar vibrations' mean frequency, weighted by what each adds and taken over inverse squares, is 194 cm⁻¹.", "The lowest optical vibration's kinetic energy is 100% F, and the highest one's 100% F.", "The structure's symmetry forbids piezoelectricity.", "For comparison, the crystal was relaxed again and calculated wholly in PBEsol, with a U of 3.5 eV on Fe. Its volume there is the same. Its gap on the k-mesh is then 2.21 eV. That gives a mean electronic permittivity of 2.65 and a static one of 7.70, with the lowest vibration at 65 cm⁻¹. That relaxation, and any run in PBEsol with phonons or Berry phases, count in this record's times, but not in its values."]}, "run_times": {"this_property": ["r²SCAN+U finite-difference Γ-point phonons with their ground state (18 atoms, 64 k-points, spin-polarised): 3.1 min on 16 vCPUs (AMD EPYC).", "r²SCAN+U single point with Berry-phase polarisation, 3 runs (18 atoms, 108 k-points, spin-polarised): 43 to 59 s each on 4 vCPUs (Intel Xeon), summing to 2.5 min.", "r²SCAN+U single point with Berry-phase polarisation, 10 runs (18 atoms, 108 k-points, spin-polarised): 30 to 69 s each on 16 vCPUs (Intel Xeon), summing to 7.2 min.", "HSE06 single point (18 atoms, 18 k-points, spin-polarised): 95 s on 16 vCPUs (Intel Xeon).", "HSE06 DFPT permittivity and Born charges with their ground state (18 atoms, 18 k-points, further k-points of its own for the field's response, spin-polarised): 11 min on 16 vCPUs (Intel Xeon).", "PBEsol+U single point, 5 runs (18 atoms, spin-polarised): from 10 s (32 k-points, light settings) to 32 s (192 k-points) on 4 vCPUs (AMD EPYC), summing to 83 s.", "PBEsol+U search for the lowest filling of the orbitals, 2 runs (18 atoms, 18 k-points, spin-polarised, light settings): 10 to 28 s each on 4 vCPUs (AMD EPYC).", "PBEsol+U relaxation (18 atoms, 75 k-points, spin-polarised, 5 steps): 13 s on 16 vCPUs (AMD EPYC).", "PBEsol+U single point with band energies (18 atoms, 192 k-points, bands at 58 k-points, spin-polarised): 37 s on 16 vCPUs (Intel Xeon).", "PBEsol+U single point with band energies (18 atoms, 192 k-points, bands at 3 k-points, spin-polarised): 32 s on 4 vCPUs (AMD EPYC).", "PBEsol+U DFPT Γ-point phonons, permittivity and Born charges with their ground state (18 atoms, 64 k-points, 64-point k-mesh for the field's response in a reduced basis, spin-polarised): 13 min on 16 vCPUs (Intel Xeon).", "Together these used 10 vCPU-hours."]}}